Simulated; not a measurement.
{"formula": "Nb3C2P", "space_group": "P6_3/mmc", "property": "optical response and colour of a metal", "method": {"name": "r²SCAN", "program": "dft", "known_error": "In our tests on 21 metals, its reflectance near 633 nm missed the measured one by 4 percentage points in the median, but by 19 to 28 in copper, TiN and AuAl₂, and in an earlier test by 38 in VN."}, "notes": ["The spectrum is that of independent particles, without local fields or spin–orbit coupling. The free electrons' damping isn't calculated, but taken as 0.1 eV. The transitions between bands are smeared by 0.1 eV, and their lifetimes, which would smooth peaks and dips, are left out.", "A reflectance is a flat surface's at normal incidence, and the colour is that of its mirror reflection in daylight. They and ε are means over polarisations. The film is free-standing and has that mean ε, and the sunlight is AM1.5G. The sphere is far smaller than the wavelength, and a value for a range is a mean over photon energy.", "The lowest plasmon is taken as the first energy at which ε₁ rises through zero with an ε₂ under 2, or under 5 if that zero is sharp. The strongest peak of energy loss can lie far higher. Over 8 eV ε₁ often grazes zero, so the plasmon can be many eV wide, and another zero could have counted. Its energy hasn't been tested against measurement."], "values": {"unscreened_plasma_energy_of_free_electrons_eV": 4.24, "least_unscreened_plasma_energy_over_polarisations_eV": 3.84, "polarisation_of_plasmon_and_onset": "along c", "lowest_plasmon_eV": 22.04, "interband_onset_eV": null, "reflectance_percent": {"450 nm": 59, "550 nm": 61, "633 nm": 61, "650 nm": 61}, "permittivity_at_633_nm": {"ε1": -3.8, "ε2": 25}, "interband_ε2": {"0.5 eV": 91, "0.75 eV": 61, "1 eV": 51, "1.25 eV": 44, "1.5 eV": 33, "2 eV": 25, "3 eV": 11, "5 eV": 11}, "plasmonic_quality_−ε1/ε2_at_633_nm": 0.15, "colour_CIELAB": {"L*": 82, "a*": -1, "b*": 2, "C*": 3}, "sunlight_absorbed_by_an_opaque_piece_percent": 36, "daylight_through_a_10_nm_film_percent": 18, "width_of_hyperbolic_range_eV": 0.0, "absorption_of_a_small_sphere_in_water_um2_per_um3": {"400 to 700 nm": 15, "700 to 1350 nm": 3.7}, "mean_interband_ε2_from_800_to_2500_nm": 53}, "structure": {"cell": {"a": 3.222, "c": 17.014}, "sites": [["Nb", "2a", 0, 0, 0], ["Nb", "4f", "1/3", "2/3", 0.1476], ["C", "4f", "1/3", "2/3", 0.5753], ["P", "2b", 0, 0, 0.25]], "relaxed_in": "r²SCAN", "starting_structure": "a calculated one from the Open Quantum Materials Database"}, "ground_state": {"method": "r²SCAN", "program": "dft", "energy_above_hull_meV_per_atom": 55, "magnetic_order": "none"}, "notes_on_the_results": {"notes": ["The free electrons' plasma energy is 4.24 eV (3.8 across c and 4.9 along c). The plasmon is given for light polarised along c, where the crystal conducts best. That polarisation's ε₁ first rises through zero at 3.37 eV, but with an ε₂ of 9.4 that is too damped to count as a plasmon. The lowest zero that is sharp, or has little loss, is the plasmon at 22.04 eV.", "For light polarised along c, the ε₂ of the transitions between bands is already over 1 at 0.3 eV, the lowest energy that is looked at, so no onset is given. A clear window, in which it stays under 1 just above the plasmon, is looked for only where the plasmon lies under 5 eV.", "The absorption of a small sphere of it in water has no strong, clear peak between 0.5 and 5 eV, but rises to 37 μm² per μm³ by 5 eV. The sphere's plasmon needs ε₁ near −3.5 and a small ε₂.", "From 6.36 eV to 6.43 eV, ε₁ is negative for one polarisation and positive for another, and that is the widest of several such stretches. But to count as hyperbolic it has to be larger in size than ε₂ in both, and no such range is 0.05 eV wide. Within that stretch it comes nearest at 6.40 eV, where ε is −0.21 + 9.9i across c and 0.36 + 13i along c."]}, "run_times": {"this_property": ["r²SCAN single point with independent-particle optics (12 atoms, 588 k-points, 133 bands, k·p interpolation between the k-points): 75 s on 4 vCPUs (AMD EPYC)."]}}